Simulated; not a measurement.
{"series": "dissociative adsorption, as the site's atoms change (reaction: Si₂H₆(g) → SiH₃* + SiH₃*; crystal: Si; face: (110); cover of the other sites: H; site: two bonded surface atoms)", "what_changes": "the site's atoms", "about": "These values are gathered from the members' own records, and the series may have further members that aren't given here. A pair of members is compared in the methods that have both. The methods disagree on it if two put it in opposite orders, each by more than any stated margin, and it's otherwise too close to tell if one is within that margin. Signs are counted likewise. A percentage is null where the mean size is within the margin. Agreement between methods doesn't show that they're right.", "quantities": [{"quantity": "the barrier from the lowest earlier minimum on the surface to the saddle, in eV", "methods_and_checks": ["Plane-wave PAW DFT on slabs in the DFT code, with no zero-point terms. A learned potential proposed the structures, r²SCAN+rVV10 converged them, and any other method is a single point on those. This sort of step missed our check against measurements. Against 3 measured activation energies of hydrides' and HCl's sticking on Si(001) and Ge(001), with zero-point terms added and the lowest of our mechanisms for each, r²SCAN+rVV10 was off by 0.33 eV on average (98% of their mean size), and too low in each. On the same structures the error was 0.26 eV (77%) in HSE06-D3(BJ), 0.21 eV (62%) in rev-vdW-DF2, 0.19 eV (57%) in RPBE. An apparent activation energy of sticking is only a rough measure of the saddle's energy from the gas. RPBE has no dispersion term, so can put a state that dispersion binds, as it does a large adsorbed molecule, far too high. The methods' agreement is therefore also counted without it. A value “on a cluster” is a hybrid's on the slab, corrected to the named method on a cluster that is cut from it, and so isn't independent of that hybrid's."], "members": [{"member": "at two bonded surface atoms (bare Ge and bare Ge)", "r²SCAN+rVV10": 0.75, "CCSD(T) on a cluster": 0.89, "HSE06-D3(BJ)": 0.76, "rev-vdW-DF2": 0.85, "RPBE": 0.94, "ωB97M-V on a cluster": 0.9}, {"member": "at two bonded surface atoms (bare Si and bare Ge)", "r²SCAN+rVV10": 0.51, "CCSD(T) on a cluster": 0.69, "HSE06-D3(BJ)": 0.52, "rev-vdW-DF2": 0.58, "RPBE": 0.62, "ωB97M-V on a cluster": 0.7}, {"member": "at two bonded surface atoms (bare Si and bare Si)", "r²SCAN+rVV10": 0.36, "CCSD(T) on a cluster": 0.57, "HSE06-D3(BJ)": 0.39, "rev-vdW-DF2": 0.41, "RPBE": 0.45, "ωB97M-V on a cluster": 0.58}], "agreement": {"margin": 0.03, "all methods but CCSD(T) on a cluster and RPBE and ωB97M-V on a cluster": {"on_each_member's_sign": {"agree": 3, "disagree": 0}, "on_each_pair's_order": {"agree": 3, "disagree": 0}}, "all methods": {"on_each_member's_sign": {"agree": 3, "disagree": 0}, "on_each_pair's_order": {"agree": 3, "disagree": 0}}, "HSE06-D3(BJ) against r²SCAN+rVV10": {"on_each_member's_sign": {"agree": 3, "disagree": 0}, "on_each_pair's_order": {"agree": 3, "disagree": 0}, "mean_difference": 0.0167, "mean_absolute_difference_as_percent_of_the_mean_size": 3.1, "mean_absolute_difference_in_changes_between_members_as_percent_of_their_mean_size": 5.1}, "rev-vdW-DF2 against r²SCAN+rVV10": {"on_each_member's_sign": {"agree": 3, "disagree": 0}, "on_each_pair's_order": {"agree": 3, "disagree": 0}, "mean_difference": 0.0733, "mean_absolute_difference_as_percent_of_the_mean_size": 13.6, "mean_absolute_difference_in_changes_between_members_as_percent_of_their_mean_size": 12.8}, "CCSD(T) on a cluster against r²SCAN+rVV10": {"on_each_member's_sign": {"agree": 3, "disagree": 0}, "on_each_pair's_order": {"agree": 3, "disagree": 0}, "mean_difference": 0.177, "mean_absolute_difference_as_percent_of_the_mean_size": 32.7, "mean_absolute_difference_in_changes_between_members_as_percent_of_their_mean_size": 17.9}, "RPBE against r²SCAN+rVV10": {"on_each_member's_sign": {"agree": 3, "disagree": 0}, "on_each_pair's_order": {"agree": 3, "disagree": 0}, "mean_difference": 0.13, "mean_absolute_difference_as_percent_of_the_mean_size": 24.1, "mean_absolute_difference_in_changes_between_members_as_percent_of_their_mean_size": 25.6}, "ωB97M-V on a cluster against r²SCAN+rVV10": {"on_each_member's_sign": {"agree": 3, "disagree": 0}, "on_each_pair's_order": {"agree": 3, "disagree": 0}, "mean_difference": 0.187, "mean_absolute_difference_as_percent_of_the_mean_size": 34.6, "mean_absolute_difference_in_changes_between_members_as_percent_of_their_mean_size": 17.9}}}, {"quantity": "the largest rise on the whole way from the reactants to the products, any desorption included, in eV", "methods_and_checks": ["Plane-wave PAW DFT on slabs in the DFT code, with no zero-point terms. A learned potential proposed the structures, r²SCAN+rVV10 converged them, and any other method is a single point on those. This sort of step missed our check against measurements. Against 3 measured activation energies of hydrides' and HCl's sticking on Si(001) and Ge(001), with zero-point terms added and the lowest of our mechanisms for each, r²SCAN+rVV10 was off by 0.33 eV on average (98% of their mean size), and too low in each. On the same structures the error was 0.26 eV (77%) in HSE06-D3(BJ), 0.21 eV (62%) in rev-vdW-DF2, 0.19 eV (57%) in RPBE. An apparent activation energy of sticking is only a rough measure of the saddle's energy from the gas. RPBE has no dispersion term, so can put a state that dispersion binds, as it does a large adsorbed molecule, far too high. The methods' agreement is therefore also counted without it. A value “on a cluster” is a hybrid's on the slab, corrected to the named method on a cluster that is cut from it, and so isn't independent of that hybrid's."], "members": [{"member": "at two bonded surface atoms (bare Ge and bare Ge)", "r²SCAN+rVV10": 0.75, "CCSD(T) on a cluster": 0.89, "HSE06-D3(BJ)": 0.76, "rev-vdW-DF2": 0.85, "RPBE": 1.18, "ωB97M-V on a cluster": 0.9}, {"member": "at two bonded surface atoms (bare Si and bare Ge)", "r²SCAN+rVV10": 0.51, "CCSD(T) on a cluster": 0.69, "HSE06-D3(BJ)": 0.52, "rev-vdW-DF2": 0.58, "RPBE": 0.85, "ωB97M-V on a cluster": 0.7}, {"member": "at two bonded surface atoms (bare Si and bare Si)", "r²SCAN+rVV10": 0.36, "CCSD(T) on a cluster": 0.57, "HSE06-D3(BJ)": 0.39, "rev-vdW-DF2": 0.41, "RPBE": 0.63, "ωB97M-V on a cluster": 0.58}], "agreement": {"margin": 0.03, "all methods but CCSD(T) on a cluster and RPBE and ωB97M-V on a cluster": {"on_each_member's_sign": {"agree": 3, "disagree": 0}, "on_each_pair's_order": {"agree": 3, "disagree": 0}}, "all methods": {"on_each_member's_sign": {"agree": 3, "disagree": 0}, "on_each_pair's_order": {"agree": 3, "disagree": 0}}, "HSE06-D3(BJ) against r²SCAN+rVV10": {"on_each_member's_sign": {"agree": 3, "disagree": 0}, "on_each_pair's_order": {"agree": 3, "disagree": 0}, "mean_difference": 0.0167, "mean_absolute_difference_as_percent_of_the_mean_size": 3.1, "mean_absolute_difference_in_changes_between_members_as_percent_of_their_mean_size": 5.1}, "rev-vdW-DF2 against r²SCAN+rVV10": {"on_each_member's_sign": {"agree": 3, "disagree": 0}, "on_each_pair's_order": {"agree": 3, "disagree": 0}, "mean_difference": 0.0733, "mean_absolute_difference_as_percent_of_the_mean_size": 13.6, "mean_absolute_difference_in_changes_between_members_as_percent_of_their_mean_size": 12.8}, "CCSD(T) on a cluster against r²SCAN+rVV10": {"on_each_member's_sign": {"agree": 3, "disagree": 0}, "on_each_pair's_order": {"agree": 3, "disagree": 0}, "mean_difference": 0.177, "mean_absolute_difference_as_percent_of_the_mean_size": 32.7, "mean_absolute_difference_in_changes_between_members_as_percent_of_their_mean_size": 17.9}, "RPBE against r²SCAN+rVV10": {"on_each_member's_sign": {"agree": 3, "disagree": 0}, "on_each_pair's_order": {"agree": 3, "disagree": 0}, "mean_difference": 0.347, "mean_absolute_difference_as_percent_of_the_mean_size": 64.2, "mean_absolute_difference_in_changes_between_members_as_percent_of_their_mean_size": 41.0}, "ωB97M-V on a cluster against r²SCAN+rVV10": {"on_each_member's_sign": {"agree": 3, "disagree": 0}, "on_each_pair's_order": {"agree": 3, "disagree": 0}, "mean_difference": 0.187, "mean_absolute_difference_as_percent_of_the_mean_size": 34.6, "mean_absolute_difference_in_changes_between_members_as_percent_of_their_mean_size": 17.9}}}, {"quantity": "the saddle's energy from the gas, in eV", "methods_and_checks": ["Plane-wave PAW DFT on slabs in the DFT code, with no zero-point terms. A learned potential proposed the structures, r²SCAN+rVV10 converged them, and any other method is a single point on those. This sort of step missed our check against measurements. Against 3 measured activation energies of hydrides' and HCl's sticking on Si(001) and Ge(001), with zero-point terms added and the lowest of our mechanisms for each, r²SCAN+rVV10 was off by 0.33 eV on average (98% of their mean size), and too low in each. On the same structures the error was 0.26 eV (77%) in HSE06-D3(BJ), 0.21 eV (62%) in rev-vdW-DF2, 0.19 eV (57%) in RPBE. An apparent activation energy of sticking is only a rough measure of the saddle's energy from the gas. RPBE has no dispersion term, so can put a state that dispersion binds, as it does a large adsorbed molecule, far too high. The methods' agreement is therefore also counted without it. A value “on a cluster” is a hybrid's on the slab, corrected to the named method on a cluster that is cut from it, and so isn't independent of that hybrid's."], "members": [{"member": "at two bonded surface atoms (bare Ge and bare Ge)", "r²SCAN+rVV10": 0.34, "CCSD(T) on a cluster": 0.44, "HSE06-D3(BJ)": 0.17, "rev-vdW-DF2": 0.46, "RPBE": 1.18, "ωB97M-V on a cluster": 0.39}, {"member": "at two bonded surface atoms (bare Si and bare Ge)", "r²SCAN+rVV10": 0.04, "CCSD(T) on a cluster": 0.22, "HSE06-D3(BJ)": -0.1, "rev-vdW-DF2": 0.15, "RPBE": 0.85, "ωB97M-V on a cluster": 0.16}, {"member": "at two bonded surface atoms (bare Si and bare Si)", "r²SCAN+rVV10": -0.11, "CCSD(T) on a cluster": 0.11, "HSE06-D3(BJ)": -0.24, "rev-vdW-DF2": -0.04, "RPBE": 0.63, "ωB97M-V on a cluster": 0.04}], "agreement": {"margin": 0.03, "all methods but CCSD(T) on a cluster and RPBE and ωB97M-V on a cluster": {"on_each_member's_sign": {"agree": 2, "disagree": 1}, "on_each_pair's_order": {"agree": 3, "disagree": 0}}, "all methods": {"on_each_member's_sign": {"agree": 1, "disagree": 2}, "on_each_pair's_order": {"agree": 3, "disagree": 0}}, "HSE06-D3(BJ) against r²SCAN+rVV10": {"on_each_member's_sign": {"agree": 2, "disagree": 1}, "on_each_pair's_order": {"agree": 3, "disagree": 0}, "mean_difference": -0.147, "mean_absolute_difference_as_percent_of_the_mean_size": 89.8, "mean_absolute_difference_in_changes_between_members_as_percent_of_their_mean_size": 8.9}, "rev-vdW-DF2 against r²SCAN+rVV10": {"on_each_member's_sign": {"agree": 3, "disagree": 0}, "on_each_pair's_order": {"agree": 3, "disagree": 0}, "mean_difference": 0.1, "mean_absolute_difference_as_percent_of_the_mean_size": 61.2, "mean_absolute_difference_in_changes_between_members_as_percent_of_their_mean_size": 11.1}, "CCSD(T) on a cluster against r²SCAN+rVV10": {"on_each_member's_sign": {"agree": 2, "disagree": 1}, "on_each_pair's_order": {"agree": 3, "disagree": 0}, "mean_difference": 0.167, "mean_absolute_difference_as_percent_of_the_mean_size": 102.0, "mean_absolute_difference_in_changes_between_members_as_percent_of_their_mean_size": 26.7}, "RPBE against r²SCAN+rVV10": {"on_each_member's_sign": {"agree": 2, "disagree": 1}, "on_each_pair's_order": {"agree": 3, "disagree": 0}, "mean_difference": 0.797, "mean_absolute_difference_as_percent_of_the_mean_size": 487.8, "mean_absolute_difference_in_changes_between_members_as_percent_of_their_mean_size": 22.2}, "ωB97M-V on a cluster against r²SCAN+rVV10": {"on_each_member's_sign": {"agree": 2, "disagree": 1}, "on_each_pair's_order": {"agree": 3, "disagree": 0}, "mean_difference": 0.107, "mean_absolute_difference_as_percent_of_the_mean_size": 65.3, "mean_absolute_difference_in_changes_between_members_as_percent_of_their_mean_size": 22.2}}}, {"quantity": "the adsorption energy, in eV", "methods_and_checks": ["Plane-wave PAW DFT on slabs in the DFT code, with no zero-point terms. A learned potential proposed the structures, r²SCAN+rVV10 converged them, and any other method is a single point on those. This sort of step missed our check against measurements. Against 3 measured activation energies of hydrides' and HCl's sticking on Si(001) and Ge(001), with zero-point terms added and the lowest of our mechanisms for each, r²SCAN+rVV10 was off by 0.33 eV on average (98% of their mean size), and too low in each. On the same structures the error was 0.26 eV (77%) in HSE06-D3(BJ), 0.21 eV (62%) in rev-vdW-DF2, 0.19 eV (57%) in RPBE. An apparent activation energy of sticking is only a rough measure of the saddle's energy from the gas. RPBE has no dispersion term, so can put a state that dispersion binds, as it does a large adsorbed molecule, far too high. The methods' agreement is therefore also counted without it. A value “on a cluster” is a hybrid's on the slab, corrected to the named method on a cluster that is cut from it, and so isn't independent of that hybrid's."], "members": [{"member": "at two bonded surface atoms (bare Ge and bare Ge)", "r²SCAN+rVV10": -0.41, "CCSD(T) on a cluster": -0.45, "HSE06-D3(BJ)": -0.58, "rev-vdW-DF2": -0.39, "RPBE": 0.24, "ωB97M-V on a cluster": -0.5}, {"member": "at two bonded surface atoms (bare Si and bare Ge)", "r²SCAN+rVV10": -0.47, "CCSD(T) on a cluster": -0.47, "HSE06-D3(BJ)": -0.62, "rev-vdW-DF2": -0.43, "RPBE": 0.23, "ωB97M-V on a cluster": -0.54}, {"member": "at two bonded surface atoms (bare Si and bare Si)", "r²SCAN+rVV10": -0.47, "CCSD(T) on a cluster": -0.45, "HSE06-D3(BJ)": -0.63, "rev-vdW-DF2": -0.45, "RPBE": 0.19, "ωB97M-V on a cluster": -0.54}], "agreement": {"margin": 0.03, "all methods but CCSD(T) on a cluster and RPBE and ωB97M-V on a cluster": {"on_each_member's_sign": {"agree": 3, "disagree": 0}, "on_each_pair's_order": {"agree": 2, "disagree": 0, "too_close_to_tell": 1}}, "all methods": {"on_each_member's_sign": {"agree": 0, "disagree": 3}, "on_each_pair's_order": {"agree": 0, "disagree": 0, "too_close_to_tell": 3}}, "HSE06-D3(BJ) against r²SCAN+rVV10": {"on_each_member's_sign": {"agree": 3, "disagree": 0}, "on_each_pair's_order": {"agree": 2, "disagree": 0, "too_close_to_tell": 1}, "mean_difference": -0.16, "mean_absolute_difference_as_percent_of_the_mean_size": 35.6, "mean_absolute_difference_in_changes_between_members_as_percent_of_their_mean_size": 33.3}, "rev-vdW-DF2 against r²SCAN+rVV10": {"on_each_member's_sign": {"agree": 3, "disagree": 0}, "on_each_pair's_order": {"agree": 2, "disagree": 0, "too_close_to_tell": 1}, "mean_difference": 0.0267, "mean_absolute_difference_as_percent_of_the_mean_size": 5.9, "mean_absolute_difference_in_changes_between_members_as_percent_of_their_mean_size": 33.3}, "CCSD(T) on a cluster against r²SCAN+rVV10": {"on_each_member's_sign": {"agree": 3, "disagree": 0}, "on_each_pair's_order": {"agree": 0, "disagree": 0, "too_close_to_tell": 3}, "mean_difference": -0.00667, "mean_absolute_difference_as_percent_of_the_mean_size": 4.4, "mean_absolute_difference_in_changes_between_members_as_percent_of_their_mean_size": 100.0}, "RPBE against r²SCAN+rVV10": {"on_each_member's_sign": {"agree": 0, "disagree": 3}, "on_each_pair's_order": {"agree": 1, "disagree": 0, "too_close_to_tell": 2}, "mean_difference": 0.67, "mean_absolute_difference_as_percent_of_the_mean_size": 148.9, "mean_absolute_difference_in_changes_between_members_as_percent_of_their_mean_size": 83.3}, "ωB97M-V on a cluster against r²SCAN+rVV10": {"on_each_member's_sign": {"agree": 3, "disagree": 0}, "on_each_pair's_order": {"agree": 2, "disagree": 0, "too_close_to_tell": 1}, "mean_difference": -0.0767, "mean_absolute_difference_as_percent_of_the_mean_size": 17.0, "mean_absolute_difference_in_changes_between_members_as_percent_of_their_mean_size": 33.3}}}, {"quantity": "the reaction energy, in eV", "methods_and_checks": ["Plane-wave PAW DFT on slabs in the DFT code, with no zero-point terms. A learned potential proposed the structures, r²SCAN+rVV10 converged them, and any other method is a single point on those. This sort of step missed our check against measurements. Against 3 measured activation energies of hydrides' and HCl's sticking on Si(001) and Ge(001), with zero-point terms added and the lowest of our mechanisms for each, r²SCAN+rVV10 was off by 0.33 eV on average (98% of their mean size), and too low in each. On the same structures the error was 0.26 eV (77%) in HSE06-D3(BJ), 0.21 eV (62%) in rev-vdW-DF2, 0.19 eV (57%) in RPBE. An apparent activation energy of sticking is only a rough measure of the saddle's energy from the gas. RPBE has no dispersion term, so can put a state that dispersion binds, as it does a large adsorbed molecule, far too high. The methods' agreement is therefore also counted without it. A value “on a cluster” is a hybrid's on the slab, corrected to the named method on a cluster that is cut from it, and so isn't independent of that hybrid's."], "members": [{"member": "at two bonded surface atoms (bare Ge and bare Ge)", "r²SCAN+rVV10": -2.08, "CCSD(T) on a cluster": -2.28, "HSE06-D3(BJ)": -2.29, "rev-vdW-DF2": -1.76, "RPBE": -0.91, "ωB97M-V on a cluster": -2.27}, {"member": "at two bonded surface atoms (bare Si and bare Ge)", "r²SCAN+rVV10": -2.27, "CCSD(T) on a cluster": -2.42, "HSE06-D3(BJ)": -2.48, "rev-vdW-DF2": -1.98, "RPBE": -1.13, "ωB97M-V on a cluster": -2.42}, {"member": "at two bonded surface atoms (bare Si and bare Si)", "r²SCAN+rVV10": -2.56, "CCSD(T) on a cluster": -2.66, "HSE06-D3(BJ)": -2.76, "rev-vdW-DF2": -2.34, "RPBE": -1.51, "ωB97M-V on a cluster": -2.66}], "agreement": {"margin": 0.03, "all methods but CCSD(T) on a cluster and RPBE and ωB97M-V on a cluster": {"on_each_member's_sign": {"agree": 3, "disagree": 0}, "on_each_pair's_order": {"agree": 3, "disagree": 0}}, "all methods": {"on_each_member's_sign": {"agree": 3, "disagree": 0}, "on_each_pair's_order": {"agree": 3, "disagree": 0}}, "HSE06-D3(BJ) against r²SCAN+rVV10": {"on_each_member's_sign": {"agree": 3, "disagree": 0}, "on_each_pair's_order": {"agree": 3, "disagree": 0}, "mean_difference": -0.207, "mean_absolute_difference_as_percent_of_the_mean_size": 9.0, "mean_absolute_difference_in_changes_between_members_as_percent_of_their_mean_size": 2.1}, "rev-vdW-DF2 against r²SCAN+rVV10": {"on_each_member's_sign": {"agree": 3, "disagree": 0}, "on_each_pair's_order": {"agree": 3, "disagree": 0}, "mean_difference": 0.277, "mean_absolute_difference_as_percent_of_the_mean_size": 12.0, "mean_absolute_difference_in_changes_between_members_as_percent_of_their_mean_size": 20.8}, "CCSD(T) on a cluster against r²SCAN+rVV10": {"on_each_member's_sign": {"agree": 3, "disagree": 0}, "on_each_pair's_order": {"agree": 3, "disagree": 0}, "mean_difference": -0.15, "mean_absolute_difference_as_percent_of_the_mean_size": 6.5, "mean_absolute_difference_in_changes_between_members_as_percent_of_their_mean_size": 20.8}, "RPBE against r²SCAN+rVV10": {"on_each_member's_sign": {"agree": 3, "disagree": 0}, "on_each_pair's_order": {"agree": 3, "disagree": 0}, "mean_difference": 1.12, "mean_absolute_difference_as_percent_of_the_mean_size": 48.6, "mean_absolute_difference_in_changes_between_members_as_percent_of_their_mean_size": 25.0}, "ωB97M-V on a cluster against r²SCAN+rVV10": {"on_each_member's_sign": {"agree": 3, "disagree": 0}, "on_each_pair's_order": {"agree": 3, "disagree": 0}, "mean_difference": -0.147, "mean_absolute_difference_as_percent_of_the_mean_size": 6.4, "mean_absolute_difference_in_changes_between_members_as_percent_of_their_mean_size": 18.7}}}]}